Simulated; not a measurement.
{"formula": "GdPtF7", "space_group": "P2_1/c", "property": "band gap", "method": {"name": "HSE06, without phonons or spin–orbit coupling, but for the values that name the coupling", "program": "dft", "known_error": "We have no test on such crystals, and in our tests on nine compounds of Pd, Pt or Ir without moments, none an oxide, fluoride or chloride, HSE06 missed the measured gap by 0.3 eV on average, either way."}, "notes": ["That is with the moments along c, and is only an estimate, since a magnet's band edges may be other states in the two methods.", "Coordinates of k are in the reciprocal axes of the conventional cell.", "The remaining notes are on the crystal's structure and ground state.", "r²SCAN can choose the wrong magnetic order, or give one to a crystal that really has none."], "caution": "The crystal's structure or ground state is in some doubt; see the notes after the results.", "values": {"band_gap_eV": 4.68, "gap_type": "direct", "valence_top_at": "Γ", "conduction_bottom_at": "Γ", "least_direct_gap_eV": 4.68, "band_gap_with_spin_orbit_eV": 4.48}, "structure": {"cell": {"a": 8.916, "b": 5.493, "c": 12.008, "beta": 117.96}, "sites": [["Gd", "4e", 0.1874, 0.2386, 0.264], ["Pt", "4e", 0.2721, 0.7426, 0.0424], ["F", "4e", 0.0264, 0.7452, 0.9504], ["F", "4e", 0.0355, 0.5995, 0.7312], ["F", "4e", 0.2572, 0.5581, 0.1744], ["F", "4e", 0.275, 0.0374, 0.1318], ["F", "4e", 0.2766, 0.0588, 0.4594], ["F", "4e", 0.2924, 0.5675, 0.414], ["F", "4e", 0.4824, 0.2288, 0.3617]], "relaxed_in": "r²SCAN", "starting_structure": "a calculated one from the Materials Project"}, "ground_state": {"method": "r²SCAN", "program": "dft", "energy_above_hull_meV_per_atom": 0, "band_gap_eV": 2.98, "band_gap_with_spin_orbit_eV": 2.79, "magnetic_order": "antiferromagnetic", "kind_of_order_is_decided_in_this_method": false}, "notes_on_the_results": {"notes": ["The valence bands are as high at a point near k = (0.47, 0.4, 0.07), to within 0.01 eV.", "The gap with spin–orbit coupling is HSE06's, less the 0.20 eV that the coupling takes from the gap in r²SCAN on this structure.", "The remaining notes are on the crystal's structure and ground state.", "The magnetic order is undecided, since the lowest states are too close to rank with confidence.", "The ground state's band edges weren't searched for again with spin–orbit coupling, so its gap with that may be too wide."]}, "run_times": {"this_property": ["HSE06 single point with band energies (36 atoms, 18 k-points, bands at 9 k-points, spin-polarised): 1.8 min on 32 vCPUs (AMD EPYC)."]}}